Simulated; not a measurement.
{"formula": "Bi2Te3", "space_group": "R-3m", "property": "point defect", "of": {"defect": "N on Te's site", "site": ["Te", "6c", 0, 0, 0.2141]}, "method": {"name": "HSE06 supercell at one k-point, with the atoms relaxed from where r²SCAN+rVV10 left them after a search in PBEsol, and corrected for its size, with r²SCAN+rVV10's changes of energy in a larger supercell of 95 atoms", "program": "VASP 6.6.1, with our DFT code for the band gap and the permittivities, and pydefect 0.10.1 for the correction", "known_error": "Only two deep acceptors' levels were checked, which were 0.06 and 0.13 eV deeper than measured; those tests had no larger supercell and no relaxation in the hybrid."}, "notes": ["Only the nearest neighbours are listed, so longer bonds may be left out. An element's sites are numbered in the order in which the structure lists them.", "A shallow level's depth isn't the hybrid's own, since the model takes its mass and permittivity from the study in r²SCAN.", "The remaining notes are on the crystal's structure and ground state.", "The ground state's two gaps alone don't show whether spin–orbit coupling has inverted the bands.", "Without spin–orbit coupling, the gap in r²SCAN+rVV10 of a compound of Pb, Bi or Po can be far wider than the real one, as it is in PbTe and Bi₂Te₃.", "With spin–orbit coupling a gap in r²SCAN+rVV10 is usually too narrow, unless the bands are inverted, so it needn't be nearer the real one than the gap without."], "caution": "The crystal's structure or ground state is in some doubt; see the notes after the results.", "structure": {"cell": {"a": 4.393, "c": 31.468}, "sites": [["Bi", "6c", 0, 0, 0.3982], ["Te", "3a", 0, 0, 0], ["Te", "6c", 0, 0, 0.2141]], "relaxed_in": "r²SCAN+rVV10", "starting_structure": "a measured one from the Crystallography Open Database"}, "values": {"host_band_gap_eV": 0.87, "stable_charges": [0, -1], "transition_levels": [{"charges": "0/-1", "above_valence_band_eV": 0.0, "below_conduction_band_eV": 0.87, "kind": "shallow acceptor"}]}, "ground_state": {"method": "r²SCAN+rVV10", "program": "our DFT code", "energy_above_hull_meV_per_atom": 0, "magnetic_order": "none"}, "notes_on_the_results": {"notes": ["Charges from +1 to −1 were calculated, in a supercell of 50 atoms whose images lie 11.6 Å apart. There, at one mean-value k-point, away from Γ, VASP relaxed 23 defect structures with PBEsol, and then, with r²SCAN+rVV10, the best at each charge that the defect held. A relaxation stops, often at its first step in the second functional, once it is predicted to gain under 4 meV more in the first or 8 meV in the second, and that gain is counted. One that runs out of steps may have up to 50 meV left. The size correction (after Kumagai and Oba) uses a static permittivity of 23 to 101 by axis. Each of two sites of Te had its own search through the charges. The numbers here are for the site Te2, on which the defect costs least in r²SCAN+rVV10, to within 0.05 eV, at a charge of −1.", "VASP then relaxed the perfect cell and four of the defect's structures in HSE06, on the same lattice but without dispersion forces. The perfect cell's atoms moved by up to 0.04 Å, which gained 0.05 eV, and the defect's structures were given the same moves beforehand. The valence-band top is the perfect cell's highest level, moved by r²SCAN's step from its k-point to the true top. The gap of 0.87 eV is HSE06's by our DFT code on r²SCAN's structure, plus the 0.01 eV by which relaxing widened it at the cell's k-point. These values leave out spin–orbit coupling, which narrows the ground state's gap by 0.63 eV.", "With r²SCAN+rVV10, VASP also relaxed the states that are stable or nearly so in a larger supercell, of 95 atoms whose images lie 15.2 Å apart, and corrected them likewise. That changed their energies by −0.03 eV at −1. HSE06 wasn't run in that cell, and its energies at those charges are given the same changes.", "As the Fermi level rises through the gap, the defect's charge goes from 0 to −1. (0/−1) is shallow: no deeper state of its hole was found, and a hydrogen-like model with a calculated band mass of 0.23 free-electron masses binds it by under 0.01 eV. No positive state was found to be stable in the gap (though the crossing (+1/−1) lies only 0.13 eV inside the valence band).", "Counting from the valence-band top, the study from r²SCAN+rVV10's energies, in HSE06's gap of 0.86 eV on r²SCAN's structure, has (0/−1) shallow, under 0.01 eV from the valence-band top by a hydrogen-like model.", "At a charge of −1, it has 3 Bi at 2.24 Å, where Te had 3 Bi at 3.05 Å, and lies 0.9 Å off the site.", "At a charge of +1 it can rearrange, but the best such structure that was found misses being stable by 0.26 eV where it comes nearest: it has 1 Te at 2.07 Å and 2 Bi at 2.24 to 2.29 Å, where Te had 3 Bi at 3.05 Å, and lies 1.6 Å off the site, and one Te atom has moved 1.0 Å towards the defect's site.", "The defect's own relaxation in HSE06 gained 0.04 eV at +1, 0.05 eV at 0 and 0.01 eV at −1.", "The levels on the other site are only for information, and are from r²SCAN+rVV10's energies in the first supercell, counted from HSE06's valence-band top. On Te1 it costs 0.38 eV more in mid-gap, and has (0/−1) shallow, under 0.01 eV from the valence-band top by a hydrogen-like model.", "These further numbers aren't settled. Another state at a charge of 0 isn't counted, since some of the charge is in a band. If it is counted, then by HSE06's own states, at +1, 0 and −1, (0/−1) lies 0.07 eV inside the valence band. The energy of so spread a hole depends on the cell. At its one k-point, the perfect crystal's highest filled level lies 0.14 eV below the valence-band top, and the hole gains up to 0.07 eV by exchange with itself.", "The remaining notes are on the crystal's structure and ground state.", "Learned potentials relaxed some other structures of this formula and put them higher, and DFT didn't calculate them, so one may still be lower."]}, "run_times": {"this_property": ["Our DFT code, r²SCAN single point, 2 runs (5 atoms): 4 s (64 k-points) and 5 s (338 k-points) on 4 vCPUs (AMD EPYC).", "Our DFT code, r²SCAN single point with band energies, 3 runs (5 atoms): from 5 s (144 k-points, bands at 23 k-points) to 10 s (144 k-points, bands at 94 k-points) on 4 vCPUs (AMD EPYC), summing to 21 s.", "Our DFT code, HSE06 single point with band energies (5 atoms, 100 k-points, bands at 6 k-points): 66 s on 16 vCPUs (AMD EPYC).", "Our DFT code, r²SCAN DFPT Γ-point phonons, permittivity and Born charges with their ground state (5 atoms, 338 k-points, 3,136-point k-mesh for the density and further k-points of its own for the field's response): 84 s on 16 vCPUs (AMD EPYC).", "pydefect, finite-size charge corrections, 22 runs: 2 to 3 s each on 4 vCPUs, summing to 51 s.", "Its runs, timed or not, include those on the perfect crystal, and the semilocal search for the defect's structures."]}}